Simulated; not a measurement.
{"formula": "GdCrIrO6", "space_group": "P-31c", "property": "a calculation that gave no result", "of": {"calculation": "magnetocrystalline anisotropy", "settings": {"functional": "r2SCAN", "self-consistent": true}}, "method": {"name": "magnetocrystalline anisotropy, for the crystal as relaxed in r²SCAN+U (U = 1 eV on Cr)", "program": "dft"}, "notes": ["The remaining notes are on the crystal's structure and ground state.", "The magnetic orders were compared without spin–orbit coupling, which is strong on Ir, and can change which is lowest.", "r²SCAN+U can choose the wrong magnetic order, or give one to a crystal that really has none."], "caution": "The crystal's structure or ground state is in some doubt; see the notes after the results.", "structure": {"cell": {"a": 5.102, "c": 9.819}, "sites": [["Gd", "2b", 0, 0, 0], ["Cr", "2c", "1/3", "2/3", 0.25], ["Ir", "2d", "2/3", "1/3", 0.25], ["O", "12i", 0.0022, 0.3654, 0.6419]], "relaxed_in": "r²SCAN+U (U = 1 eV on Cr)", "starting_structure": "a calculated one from the Open Quantum Materials Database"}, "ground_state": {"method": "r²SCAN+U", "program": "dft", "energy_above_hull_meV_per_atom": 51, "magnetic_order": "ferrimagnetic"}, "notes_on_the_results": {"notes": ["The anisotropy is not settled, since the spins' response to spin–orbit coupling comes out unstable. An unstable response may be the method's fault, or the calculated collinear order may be no minimum.", "The remaining notes are on the crystal's structure and ground state.", "The crystal has moments on Ir, which has no U, and in our tests on such compounds so narrow a gap in r²SCAN+U was typically a seventh of HSE06's."]}, "run_times": {"this_calculation": ["r²SCAN single point with force-theorem magnetic anisotropy, stopped by an error, 3 runs (18 atoms, 75 k-points, spin-polarised): 24 to 77 s each on 16 vCPUs (Intel Xeon), summing to 2.2 min."]}}